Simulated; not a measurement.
{"formula": "Ba2SiSe2S2", "space_group": "P2_1/m", "property": "Bader charges", "method": {"name": "r²SCAN+rVV10, with Bader's analysis of the density", "program": "our DFT code", "known_error": "In our tests on over 100 crystals, our DFT code's and VASP's mean charges of an element differed by 0.01 e in the median, and by about 0.3 e at most, in perchlorates, where our DFT code's match a calculation with all the electrons."}, "notes": ["A Bader charge is not an oxidation state: in a salt it's usually smaller, and in an alloy it also counts how the atoms share the space.", "Our own script averages the atoms' charges, and gives any maximum of the density on a bond between two like atoms of a non-metal or metalloid to those atoms.", "The remaining notes are on the crystal's structure and ground state.", "The gap in r²SCAN+rVV10 is typically 20 to 30% too narrow, by our tests."], "values": {"mean_charges_e": {"Ba": 1.5, "Si": 2.48, "Se": -1.32, "S": -1.42}, "mean_basin_volumes_Å3": {"Ba": 26.9, "Si": 6.7, "Se": 38.3, "S": 30.6}}, "structure": {"cell": {"a": 6.851, "b": 6.801, "c": 9.001, "beta": 108.96}, "sites": [["Ba", "2e", 0.208, 0.25, 0.0418], ["Ba", "2e", 0.2745, 0.25, 0.5724], ["Si", "2e", 0.8013, 0.25, 0.2127], ["Se", "2e", 0.5938, 0.25, 0.3654], ["Se", "2e", 0.6426, 0.25, 0.9467], ["S", "4f", 0.0025, 0.502, 0.7304]], "relaxed_in": "r²SCAN+rVV10", "starting_structure": "a calculated one from the Open Quantum Materials Database"}, "ground_state": {"method": "r²SCAN+rVV10", "program": "our DFT code", "energy_above_hull_meV_per_atom": 0, "magnetic_order": "none"}, "run_times": {"this_property": ["Our DFT code, r²SCAN+rVV10 single point with Bader charges (14 atoms, 96 k-points): 12 s on 16 vCPUs (AMD EPYC)."]}}